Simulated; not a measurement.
{"series": "Core levels after adsorption of ZnMe2 on hydroxylated crystalline oxides", "what_changes": "the oxide", "about": "These values are gathered from the members' own records, and the series may have further members that aren't given here. A pair of members is compared in the methods that have both. The methods disagree on it if two put it in opposite orders, each by more than any stated margin, and it's otherwise too close to tell if one is within that margin. Signs are counted likewise. A percentage is null where the mean size is within the margin. Agreement between methods doesn't show that they're right.", "quantities": [{"quantity": "Zn 2p3/2 binding energy from the clean face's vacuum level, in eV", "methods_and_checks": ["Plane-wave PAW DFT in VASP 6.6.1, as the difference of total energies with and without a core hole, corrected on a surface for the hole's periodic images. Each functional takes the same structure, which r²SCAN+rVV10 in our DFT code relaxed, mostly from a learned potential's proposal. Each element's binding energies are tied to one measured line, so the functionals' agreement on their size shows little, and it's their changes between members that test them. The runs have a frozen core, and on our test molecules r²SCAN's 2p shifts of Al, Si, P and S were on average 6 to 7% larger than all-electron PySCF's, by up to 0.6 eV, and some metals' were off by as large a share or more. A small shift whose initial- and final-state parts nearly cancel can be off by a larger one. A member with unlike atoms of an element gives the sort that its note names. Unless the quantity names an element, that atom can be of another element from one member to the next, as the one that binds comes first. Outside metals each face has its own zero, its vacuum level, so a change of binding energy between faces includes that of their potentials, and spectra wouldn't show it as it stands. Members can differ in their site and coverage, and their own records have the known errors."], "members": [{"member": "hydroxylated α-Al₂O₃(0001), with 15.3 bridging OH per nm²", "note": "2p3/2 of Zn in ZnMe2, bonded to 2 C, and to O of the surface; its sort is unchecked against measurements", "r²SCAN": 1026.23, "HSE06": 1026.24, "PBEsol": 1026.17}, {"member": "hydroxylated monoclinic HfO₂(-111), with 2.3 terminal OH and 2.3 bridging OH per nm²", "note": "2p3/2 of Zn in ZnMe2, bonded to 2 C, and to O and Hf of the surface; its own record has a doubt; its sort is unchecked against measurements", "r²SCAN": 1026.79, "HSE06": 1026.82, "PBEsol": 1026.71}], "agreement": {"margin": 0.1, "all methods": {"on_each_member's_sign": {"agree": 2, "disagree": 0}, "on_each_pair's_order": {"agree": 1, "disagree": 0}}, "HSE06 against r²SCAN": {"on_each_member's_sign": {"agree": 2, "disagree": 0}, "on_each_pair's_order": {"agree": 1, "disagree": 0}, "mean_difference": 0.02, "mean_absolute_difference_as_percent_of_the_mean_size": 0.0, "mean_absolute_difference_in_changes_between_members_as_percent_of_their_mean_size": 3.6}, "PBEsol against r²SCAN": {"on_each_member's_sign": {"agree": 2, "disagree": 0}, "on_each_pair's_order": {"agree": 1, "disagree": 0}, "mean_difference": -0.07, "mean_absolute_difference_as_percent_of_the_mean_size": 0.0, "mean_absolute_difference_in_changes_between_members_as_percent_of_their_mean_size": 3.6}}}, {"quantity": "shift from free ZnMe2's Zn bonded to 2 C, in eV", "methods_and_checks": ["Plane-wave PAW DFT in VASP 6.6.1, as the difference of total energies with and without a core hole, corrected on a surface for the hole's periodic images. Each functional takes the same structure, which r²SCAN+rVV10 in our DFT code relaxed, mostly from a learned potential's proposal. Each element's binding energies are tied to one measured line, so the functionals' agreement on their size shows little, and it's their changes between members that test them. The runs have a frozen core, and on our test molecules r²SCAN's 2p shifts of Al, Si, P and S were on average 6 to 7% larger than all-electron PySCF's, by up to 0.6 eV, and some metals' were off by as large a share or more. A small shift whose initial- and final-state parts nearly cancel can be off by a larger one. A member with unlike atoms of an element gives the sort that its note names. Unless the quantity names an element, that atom can be of another element from one member to the next, as the one that binds comes first. Outside metals each face has its own zero, its vacuum level, so a change of binding energy between faces includes that of their potentials, and spectra wouldn't show it as it stands. Members can differ in their site and coverage, and their own records have the known errors."], "members": [{"member": "hydroxylated α-Al₂O₃(0001), with 15.3 bridging OH per nm²", "note": "2p3/2 of Zn in ZnMe2, bonded to 2 C, and to O of the surface; counted from free ZnMe2's Zn bonded to 2 C; its sort is unchecked against measurements", "r²SCAN": -2.46, "HSE06": -2.45, "PBEsol": -2.48}, {"member": "hydroxylated monoclinic HfO₂(-111), with 2.3 terminal OH and 2.3 bridging OH per nm²", "note": "2p3/2 of Zn in ZnMe2, bonded to 2 C, and to O and Hf of the surface; counted from free ZnMe2's Zn bonded to 2 C; its own record has a doubt; its sort is unchecked against measurements", "r²SCAN": -1.9, "HSE06": -1.86, "PBEsol": -1.95}], "agreement": {"margin": 0.1, "all methods": {"on_each_member's_sign": {"agree": 2, "disagree": 0}, "on_each_pair's_order": {"agree": 1, "disagree": 0}}, "HSE06 against r²SCAN": {"on_each_member's_sign": {"agree": 2, "disagree": 0}, "on_each_pair's_order": {"agree": 1, "disagree": 0}, "mean_difference": 0.025, "mean_absolute_difference_as_percent_of_the_mean_size": 1.1, "mean_absolute_difference_in_changes_between_members_as_percent_of_their_mean_size": 5.4}, "PBEsol against r²SCAN": {"on_each_member's_sign": {"agree": 2, "disagree": 0}, "on_each_pair's_order": {"agree": 1, "disagree": 0}, "mean_difference": -0.035, "mean_absolute_difference_as_percent_of_the_mean_size": 1.6, "mean_absolute_difference_in_changes_between_members_as_percent_of_their_mean_size": 5.4}}}, {"quantity": "C 1s binding energy from the clean face's vacuum level, in eV", "methods_and_checks": ["Plane-wave PAW DFT in VASP 6.6.1, as the difference of total energies with and without a core hole, corrected on a surface for the hole's periodic images. Each functional takes the same structure, which r²SCAN+rVV10 in our DFT code relaxed, mostly from a learned potential's proposal. Each element's binding energies are tied to one measured line, so the functionals' agreement on their size shows little, and it's their changes between members that test them. The runs have a frozen core, and on our test molecules r²SCAN's 2p shifts of Al, Si, P and S were on average 6 to 7% larger than all-electron PySCF's, by up to 0.6 eV, and some metals' were off by as large a share or more. A small shift whose initial- and final-state parts nearly cancel can be off by a larger one. A member with unlike atoms of an element gives the sort that its note names. Unless the quantity names an element, that atom can be of another element from one member to the next, as the one that binds comes first. Outside metals each face has its own zero, its vacuum level, so a change of binding energy between faces includes that of their potentials, and spectra wouldn't show it as it stands. Members can differ in their site and coverage, and their own records have the known errors."], "members": [{"member": "hydroxylated α-Al₂O₃(0001), with 15.3 bridging OH per nm²", "note": "1s of C in ZnMe2, bonded to 3 H and Zn; its sort is unchecked against measurements", "r²SCAN": 287.94, "HSE06": 287.92, "PBEsol": 288.05}, {"member": "hydroxylated monoclinic HfO₂(-111), with 2.3 terminal OH and 2.3 bridging OH per nm²", "note": "1s of C in ZnMe2, bonded to 3 H and Zn, and to Hf of the surface; its own record has a doubt; its sort is unchecked against measurements", "r²SCAN": 288.71, "HSE06": 288.76, "PBEsol": 288.8}], "agreement": {"margin": 0.1, "all methods": {"on_each_member's_sign": {"agree": 2, "disagree": 0}, "on_each_pair's_order": {"agree": 1, "disagree": 0}}, "HSE06 against r²SCAN": {"on_each_member's_sign": {"agree": 2, "disagree": 0}, "on_each_pair's_order": {"agree": 1, "disagree": 0}, "mean_difference": 0.015, "mean_absolute_difference_as_percent_of_the_mean_size": 0.0, "mean_absolute_difference_in_changes_between_members_as_percent_of_their_mean_size": 9.1}, "PBEsol against r²SCAN": {"on_each_member's_sign": {"agree": 2, "disagree": 0}, "on_each_pair's_order": {"agree": 1, "disagree": 0}, "mean_difference": 0.1, "mean_absolute_difference_as_percent_of_the_mean_size": 0.0, "mean_absolute_difference_in_changes_between_members_as_percent_of_their_mean_size": 2.6}}}, {"quantity": "shift from free ZnMe2's C bonded to 3 H and Zn, in eV", "methods_and_checks": ["Plane-wave PAW DFT in VASP 6.6.1, as the difference of total energies with and without a core hole, corrected on a surface for the hole's periodic images. Each functional takes the same structure, which r²SCAN+rVV10 in our DFT code relaxed, mostly from a learned potential's proposal. Each element's binding energies are tied to one measured line, so the functionals' agreement on their size shows little, and it's their changes between members that test them. The runs have a frozen core, and on our test molecules r²SCAN's 2p shifts of Al, Si, P and S were on average 6 to 7% larger than all-electron PySCF's, by up to 0.6 eV, and some metals' were off by as large a share or more. A small shift whose initial- and final-state parts nearly cancel can be off by a larger one. A member with unlike atoms of an element gives the sort that its note names. Unless the quantity names an element, that atom can be of another element from one member to the next, as the one that binds comes first. Outside metals each face has its own zero, its vacuum level, so a change of binding energy between faces includes that of their potentials, and spectra wouldn't show it as it stands. Members can differ in their site and coverage, and their own records have the known errors."], "members": [{"member": "hydroxylated α-Al₂O₃(0001), with 15.3 bridging OH per nm²", "note": "1s of C in ZnMe2, bonded to 3 H and Zn; counted from free ZnMe2's C bonded to 3 H and Zn; its sort is unchecked against measurements", "r²SCAN": -1.62, "HSE06": -1.63, "PBEsol": -1.64}, {"member": "hydroxylated monoclinic HfO₂(-111), with 2.3 terminal OH and 2.3 bridging OH per nm²", "note": "1s of C in ZnMe2, bonded to 3 H and Zn, and to Hf of the surface; counted from free ZnMe2's C bonded to 3 H and Zn; its own record has a doubt; its sort is unchecked against measurements", "r²SCAN": -0.85, "HSE06": -0.8, "PBEsol": -0.89}], "agreement": {"margin": 0.1, "all methods": {"on_each_member's_sign": {"agree": 2, "disagree": 0}, "on_each_pair's_order": {"agree": 1, "disagree": 0}}, "HSE06 against r²SCAN": {"on_each_member's_sign": {"agree": 2, "disagree": 0}, "on_each_pair's_order": {"agree": 1, "disagree": 0}, "mean_difference": 0.02, "mean_absolute_difference_as_percent_of_the_mean_size": 2.4, "mean_absolute_difference_in_changes_between_members_as_percent_of_their_mean_size": 7.8}, "PBEsol against r²SCAN": {"on_each_member's_sign": {"agree": 2, "disagree": 0}, "on_each_pair's_order": {"agree": 1, "disagree": 0}, "mean_difference": -0.03, "mean_absolute_difference_as_percent_of_the_mean_size": 2.4, "mean_absolute_difference_in_changes_between_members_as_percent_of_their_mean_size": 2.6}}}, {"quantity": "shift from the substrate's own line, of a surface atom that the species has changed, in eV", "methods_and_checks": ["Plane-wave PAW DFT in VASP 6.6.1, as the difference of total energies with and without a core hole, corrected on a surface for the hole's periodic images. Each functional takes the same structure, which r²SCAN+rVV10 in our DFT code relaxed, mostly from a learned potential's proposal. Each element's binding energies are tied to one measured line, so the functionals' agreement on their size shows little, and it's their changes between members that test them. The runs have a frozen core, and on our test molecules r²SCAN's 2p shifts of Al, Si, P and S were on average 6 to 7% larger than all-electron PySCF's, by up to 0.6 eV, and some metals' were off by as large a share or more. A small shift whose initial- and final-state parts nearly cancel can be off by a larger one. A member with unlike atoms of an element gives the sort that its note names. Unless the quantity names an element, that atom can be of another element from one member to the next, as the one that binds comes first. Outside metals each face has its own zero, its vacuum level, so a change of binding energy between faces includes that of their potentials, and spectra wouldn't show it as it stands. Members can differ in their site and coverage, and their own records have the known errors."], "members": [{"member": "hydroxylated α-Al₂O₃(0001), with 15.3 bridging OH per nm²", "note": "1s of surface O bonded to H and 2 Al, and to Zn of the species; its sort is unchecked against measurements", "r²SCAN": 1.57, "HSE06": 1.59, "PBEsol": 1.46}, {"member": "hydroxylated monoclinic HfO₂(-111), with 2.3 terminal OH and 2.3 bridging OH per nm²", "note": "4f7/2 of surface Hf bonded to 6 O, and to C and Zn of the species; its own record has a doubt; its sort is unchecked against measurements", "r²SCAN": 0.18, "HSE06": 0.2, "PBEsol": 0.17}], "agreement": {"margin": 0.1, "all methods": {"on_each_member's_sign": {"agree": 2, "disagree": 0}, "on_each_pair's_order": {"agree": 1, "disagree": 0}}, "HSE06 against r²SCAN": {"on_each_member's_sign": {"agree": 2, "disagree": 0}, "on_each_pair's_order": {"agree": 1, "disagree": 0}, "mean_difference": 0.02, "mean_absolute_difference_as_percent_of_the_mean_size": 2.3, "mean_absolute_difference_in_changes_between_members_as_percent_of_their_mean_size": 0.0}, "PBEsol against r²SCAN": {"on_each_member's_sign": {"agree": 2, "disagree": 0}, "on_each_pair's_order": {"agree": 1, "disagree": 0}, "mean_difference": -0.06, "mean_absolute_difference_as_percent_of_the_mean_size": 6.9, "mean_absolute_difference_in_changes_between_members_as_percent_of_their_mean_size": 7.2}}}]}